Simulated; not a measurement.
{"formula": "La4O4Se2S", "space_group": "Amm2", "property": "vacancy", "of": {"defect": "La vacancy", "site": ["La", "2b", 0.5, 0, 0.0249], "charge": 0}, "method": {"name": "r²SCAN supercell, relaxed in a fixed cell", "program": "dft", "known_error": "In 25 pure metals the vacancy's energy was 0.3 eV from the measured one on average and up to 1.1 eV off, and five vacancies other than O's in compounds with a gap were 0.2 to 1.1 eV too low; no alloy or metallic compound was checked, and of magnetic compounds only two oxides, whose O vacancies were 0.3 and 0.9 eV too high."}, "notes": ["It is in a supercell of 66 atoms that repeats every 12.2 Å.", "In the compound the chemical potential of La is at most its element's, and wherever it is lower, the vacancy costs less by as much.", "Only the neutral defect was calculated, though in a crystal with a gap a charged one may cost less.", "An element's sites are numbered in the order in which the structure lists them.", "The remaining notes are on the crystal's structure and ground state.", "The gap in r²SCAN is typically 20 to 30% too narrow, by our tests."], "caution": "Some of these results are doubtful; see the notes after them.", "values": {"formation_energy_with_its_atom_put_in_its_element_eV": 10.86, "the_same_with_no_atom_moved_eV": 13.04, "element_as": "double hcp La (space group P6_3/mmc)", "change_of_net_moment_muB": null}, "structure": {"cell": {"a": 8.497, "b": 4.082, "c": 13.141}, "sites": [["La", "2a", 0, 0, 0], ["La", "2b", 0.5, 0, 0.0249], ["La", "4c", 0.2326, 0, 0.6913], ["O", "2a", 0, 0, 0.5889], ["O", "2b", 0.5, 0, 0.6232], ["O", "4c", 0.2415, 0, 0.0948], ["Se", "4c", 0.3543, 0, 0.3633], ["S", "2a", 0, 0, 0.3149]], "relaxed_in": "r²SCAN", "starting_structure": "a calculated one, made by putting other elements into a structure from the Materials Project or the Crystallography Open Database and relaxing it with the learned potential PET-OMat"}, "ground_state": {"method": "r²SCAN", "program": "dft", "energy_above_hull_meV_per_atom": 2, "magnetic_order": "none"}, "notes_on_the_results": {"notes": ["Of the sites that DFT relaxed, the cheapest is La2.", "Relaxing moves the nearest atoms: 4 O by 0.22 to 0.38 Å outwards. The distances that shorten by 0.4 Å or more, to under 3.6 Å, are 2 Se–Se from 4.08 to 3.40 Å.", "It has a moment of 0.55 μB. This cell's electrons don't divide between the spins in whole numbers, as a lone defect's would, so its moment is unsure. The crystal's gap in r²SCAN is 1.96 eV, and the vacancy leaves 3.0 holes in the valence band or near it. Electrons or holes crowd the band of so small a cell, and an estimate of that, 0.05 eV, has been taken off the energy.", "Many real oxides, nitrides and halides trap a hole on one or two anions beside a cation's vacancy, and a functional without exact exchange tends to spread it. So such a vacancy's empty levels may lie much deeper in the gap, and nothing here shows that it is a shallow acceptor.", "A learned potential (PET-OMat) gave DFT its first guesses, and found no other low minimum by pushing the atoms around this vacancy. From the undistorted crystal, DFT reached the same energy. 11 further starting structures for DFT had a new bond between two of the vacancy's anions, or one anion moved into the empty site. Those gave no clearly lower form. Also relaxed: La3 from its first guess, 0.23 eV higher (its largest move is Se's 0.51 Å and its shortest new contact is S–Se at 2.58 Å); La1 from its first guess, 0.50 eV higher (its largest move is Se's 0.47 Å and its shortest new contact is S–Se at 2.65 Å); La2 from a starting structure with bonded anions, 1.40 eV higher (its largest move is O's 2.71 Å and its shortest new contact is O–O at 1.48 Å); La3 from a starting structure with bonded anions, 1.81 eV higher; La1 from a starting structure with bonded anions, 2.12 eV higher; La3 from a starting structure with bonded anions, 2.20 eV higher; La3 from a starting structure with an anion in the empty site, 2.28 eV higher."]}, "run_times": {"this_property": ["The learned potential PET-OMat, relaxations of a supercell with a vacancy (65 atoms, 3 defect positions): 54 s on 16 vCPUs (AMD EPYC).", "r²SCAN relaxation in a fixed cell, 20 runs (8 k-points): from 19 s (66 atoms, 5 steps) to 3.5 min (65 atoms, 29 steps) on 16 vCPUs (AMD EPYC), summing to 31 min.", "r²SCAN single point, 39 runs (65 atoms): from 20 s (8 k-points) to 1.7 min (8 k-points, spin-polarised) on 16 vCPUs (AMD EPYC), summing to 37 min.", "r²SCAN single point, 2 runs (11 atoms): 13 s (48 k-points) and 29 s (96 k-points) on 4 vCPUs (AMD EPYC).", "Together these used 18 vCPU-hours.", "Its runs, timed or not, include those on the perfect crystal, but not any shared ones behind its element's energy."]}}